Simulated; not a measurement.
{"formula": "Rb2Sn(IO3)6", "space_group": "R-3", "property": "relaxed structure and formation energy", "method": {"name": "r²SCAN", "program": "our DFT code", "known_error": "On oxides and halides in our tests, it missed measured formation enthalpies by 0.07 eV per atom and volumes by 1% on average. Its competing phases and elements may have used one too. Put on one zero, their energies agreed within 0.13 meV per atom in nine of ten, but about one magnetic run in fifty ended in another state."}, "notes": ["A learned potential took the relaxation's first steps, and DFT finished it. No distortion of lower symmetry was looked for, except any that an order of spins or orbitals brings, so the crystal may be unstable against one.", "The values with spin–orbit coupling rest on a further run, with no atom moved. All the others leave it out. In our tests on six compounds, our DFT code and VASP differed by 0.01 eV per atom on average in the coupling's effect on the formation energy.", "The hull is built from a list of measured and predicted phases of these elements, in the same method. Most of those were relaxed by a learned potential and then loosely by DFT, which in a few left the potential's cell as it was.", "A label such as O1 counts that element's sites, in the structure's order.", "The formation energy is relative to bcc Rb, grey Sn, solid I₂ and O₂ molecules.", "Our list of phases has no other structure of this formula, so none was compared.", "The gap in r²SCAN is typically 20 to 30% too narrow, by our tests."], "values": {"formation_energy_eV_per_atom": -0.737, "energy_above_hull_meV_per_atom": 0, "cohesive_energy_eV_per_atom": 3.09, "band_gap_eV": 3.71, "gap_is_direct": false, "least_direct_gap_eV": 3.86, "density_g_per_cm3": 5.02, "volume_Å3_per_atom": 16.42, "magnetic_order": "none", "formation_energy_with_spin_orbit_eV_per_atom": -0.722, "band_gap_with_spin_orbit_eV": 3.66, "least_direct_gap_with_spin_orbit_eV": 3.81, "dimensions_of_bonding": 3, "is_polar": false, "nearest_neighbours_Å": {"I–O": 1.8, "Sn–O": 2.05, "Rb–O": 2.97}, "neighbours": {"Rb": "9 O (3 at 2.97, 3 at 3.01 and 3 at 3.03 Å) [3 more O at 3.61 Å]", "Sn": "6 O at 2.05 Å [SnO₆ octahedron, angles 85 to 95°]", "I": "3 O (1 at 1.80, 1 at 1.81 and 1 at 1.88 Å) [IO₃ trigonal pyramid]", "O1": "1 I at 1.81 Å and 1 Rb at 2.97 Å", "O2": "1 I at 1.88 Å, 1 Sn at 2.05 Å (I–O–Sn 134°) and 1 Rb at 3.03 Å", "O3": "1 I at 1.80 Å and 1 Rb at 3.01 Å"}, "shortest_distances_of_other_pairs_Å": {"Rb–Rb": 3.84, "Rb–Sn": 3.86}, "lowest_mixture_of_other_formulas": [{"formula": "Sn(IO3)4", "space_group": "P-1", "share_of_atoms": 0.63, "formation_energy_eV_per_atom": -0.516}, {"formula": "RbIO3", "space_group": "R3m", "share_of_atoms": 0.37, "formation_energy_eV_per_atom": -1.006, "structure_is_from": "the Materials Project"}], "energy_above_that_mixture_meV_per_atom": -39}, "structure": {"cell": {"a": 11.523, "c": 11.563}, "sites": [["Rb", "6c", 0, 0, 0.334], ["Sn", "3a", 0, 0, 0], ["I", "18f", 0.0177, 0.4033, 0.7786], ["O", "18f", 0.043, 0.5733, 0.3588], ["O", "18f", 0.0637, 0.1589, 0.1116], ["O", "18f", 0.0669, 0.5433, 0.1223]], "relaxed_in": "r²SCAN", "before_relaxation": {"source": "a calculated one from the Materials Cloud three-dimensional crystals database, as copied in the data set Massive Atomic Diversity", "space_group": "R-3", "cell": {"a": 11.355, "c": 11.32}, "sites": [["Rb", "6c", 0, 0, 0.3328], ["Sn", "3a", 0, 0, 0], ["I", "18f", 0.0156, 0.3953, 0.7816], ["O", "18f", 0.0414, 0.5781, 0.3687], ["O", "18f", 0.0696, 0.1602, 0.1161], ["O", "18f", 0.075, 0.5428, 0.1189]]}}, "notes_on_the_results": {"notes": ["Through its 6 O, Sn shares corners with 6 I. Through its 3 O, I shares a corner with 1 Sn. That count leaves out Rb.", "The relaxed crystal is itself among the listed phases, one built by analogy with a form of Rb₂GeI₆O₁₈.", "No moments survive from a start with parallel spins.", "The band gap is indirect, from a point near k = (0.21, 0.21, 0) to the zone-boundary point k = (0, 1, 0.5). The least direct gap lies at the zone-boundary point k = (0, 1, 0.5). Here k is in the reciprocal axes of the conventional cell."]}, "run_times": {"relaxation_and_ground_state": ["The learned potential PET-MAD, first guess at the structure, which DFT may not use (27 atoms): 11 s on 4 vCPUs (Intel Xeon).", "Our DFT code, r²SCAN single point, 2 runs (27 atoms, 3×3×3 k-mesh): 11 s and 20 s (spin-polarised) on 4 vCPUs (AMD EPYC).", "Our DFT code, r²SCAN single point (27 atoms, 100 k-points): 10 s on 16 vCPUs (AMD EPYC).", "Our DFT code, r²SCAN relaxation (27 atoms, 3×3×3 k-mesh, 7 steps): 12 s on 16 vCPUs (AMD EPYC).", "Our DFT code, r²SCAN single point with band energies, 2 runs (27 atoms, 3×3×3 k-mesh): 8 s (bands at 27 k-points) and 10 s (bands at 18 k-points) on 16 vCPUs (AMD EPYC).", "Our DFT code, r²SCAN+SOC single point with band energies (27 atoms, 3×3×3 k-mesh, bands at 8 k-points): 19 s on 16 vCPUs (AMD EPYC).", "Together these used 19 vCPU-minutes."]}}